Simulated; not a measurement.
{"formula": "SrAl12O19", "space_group": "P6_3/mmc", "property": "vacancy", "of": {"defect": "O vacancy", "site": ["O", "4e", 0, 0, 0.1495], "charge": 0}, "method": {"name": "r²SCAN supercell, relaxed in a fixed cell", "program": "dft", "known_error": "In 25 pure metals the vacancy's energy was 0.3 eV from the measured one on average and up to 1.1 eV off, and O's in twelve oxides 0.8 eV and up to 1.9; no alloy or metallic compound was checked, and of magnetic compounds only two oxides, whose O vacancies were 0.3 and 0.9 eV too high."}, "notes": ["It is in a supercell of 192 atoms that repeats every 9.7 Å.", "In the compound the chemical potential of O is at most its element's, and wherever it is lower, the vacancy costs less by as much.", "Only the neutral defect was calculated, though in a crystal with a gap a charged one may cost less.", "An element's sites are numbered in the order in which the structure lists them.", "The remaining notes are on the crystal's structure and ground state.", "The gap in r²SCAN is typically 20 to 30% too narrow, by our tests."], "structure": {"cell": {"a": 5.572, "c": 21.923}, "sites": [["Sr", "2c", "1/3", "2/3", 0.25], ["Al", "2a", 0, 0, 0], ["Al", "2b", 0, 0, 0.25], ["Al", "4f", "1/3", "2/3", 0.5284], ["Al", "4f", "1/3", "2/3", 0.6906], ["Al", "12k", 0.1682, 0.3364, 0.1088], ["O", "4e", 0, 0, 0.1495], ["O", "4f", "1/3", "2/3", 0.0543], ["O", "6h", 0.8184, 0.6368, 0.25], ["O", "12k", 0.1548, 0.3096, 0.552], ["O", "12k", 0.4976, 0.9952, 0.1482]], "relaxed_in": "r²SCAN", "starting_structure": "a calculated one from the Materials Project"}, "values": {"formation_energy_with_its_atom_put_in_its_element_eV": 6.97, "the_same_with_no_atom_moved_eV": 7.4, "element_as": "O₂ molecules", "change_of_net_moment_muB": 0.0}, "ground_state": {"method": "r²SCAN", "program": "dft", "energy_above_hull_meV_per_atom": 0, "magnetic_order": "none"}, "notes_on_the_results": {"notes": ["Of the sites that DFT relaxed, the cheapest is O1.", "Relaxing moves the nearest atoms: 4 Al by between 0.08 Å inwards and 0.36 Å outwards.", "The crystal's gap in r²SCAN is 5.56 eV, and the vacancy leaves 2.0 electrons in it, about 1.8 eV above the valence band.", "The vacancy is set against the supercell relaxed without it, which lies 0.07 eV under the undistorted crystal. A learned potential (PET-OMat) gave DFT its first guesses, and found no other low minimum by pushing the atoms around this vacancy. From the undistorted crystal, DFT reached the same energy. Also relaxed: O3, 0.07 eV higher (its largest move is Al's 0.14 Å and its highest filled level lies about 2.7 eV above the valence band); O5, 0.30 eV higher (its largest move is Al's 0.22 Å and its highest filled level lies about 2.2 eV above the valence band). Further sites were relaxed only with that potential, which can't rule out O4 and O2."]}, "run_times": {"this_property": ["Choice of a supercell: 2 s on 16 vCPUs (AMD EPYC).", "The learned potential PET-OMat, relaxations of a supercell with a vacancy (191 atoms, 5 defect positions): 3.7 min on 16 vCPUs (AMD EPYC).", "r²SCAN relaxation in a fixed cell, 5 runs (4 k-points): from 47 s (191 atoms, 8 steps) to 60 s (191 atoms, 11 steps) on 16 vCPUs (AMD EPYC), summing to 4.5 min.", "r²SCAN single point, 15 runs: from 11 s (64 atoms, 54 k-points) to 1.8 min (191 atoms, 18 k-points) on 16 vCPUs (AMD EPYC), summing to 12 min.", "r²SCAN single point (64 atoms, 12 k-points): 10 s on 4 vCPUs (AMD EPYC).", "Together these used 5.5 vCPU-hours.", "Its runs, timed or not, include those on the perfect crystal, but not any shared ones behind its element's energy."]}}